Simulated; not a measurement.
{"formula": "Ba5Bi2OTe", "space_group": "P4/mmm", "property": "phonon spectrum", "method": {"name": "harmonic phonons by finite displacements in r²SCAN+rVV10", "program": "Our DFT code for the forces and phonopy 4.13 for the interpolation, with our own scripts for the force constants and sums", "known_error": "In our tests of r²SCAN, 11 of 136 crystals with a measured structure had an imaginary mode, and in 7 crystals whose lowest mode was at 20i to 73i cm⁻¹, VASP's lay within 9 cm⁻¹ of it."}, "notes": ["The force constants are from frozen waves at 6 distinct wavevectors, on a superlattice that is at least 10 Å across.", "The LO–TO splitting is from Born charges and ε∞ found by perturbation theory in our DFT code with r²SCAN.", "The optical frequencies at Γ are without the shift of the longitudinal modes.", "The zone's boundary is listed only where a wave doubles the cell.", "The dispersion's lines are in the reciprocal axes of the conventional cell, and run from Γ up to the wave that doubles the primitive cell. A point with * is interpolated, which is least sure for the lowest branches, and can make a real mode imaginary. At ζ = 0 the longitudinal modes have their shift for that direction. A mode with * that lies below the lowest calculated one may be the interpolation's own error.", "A negative frequency is an imaginary one.", "The vibrations are calculated without spin–orbit coupling, which can shift them with such heavy atoms.", "The remaining notes are on the crystal's structure and ground state.", "The ground state's two gaps alone don't show whether spin–orbit coupling has inverted the bands.", "Without spin–orbit coupling, the gap in r²SCAN+rVV10 of a compound of Pb, Bi or Po can be far wider than the real one, as it is in PbTe and Bi₂Te₃.", "With spin–orbit coupling a gap in r²SCAN+rVV10 is usually too narrow, unless the bands are inverted, so it needn't be nearer the real one than the gap without."], "caution": "Some of these results are doubtful; see the notes after them.", "values": {"has_imaginary_modes": true, "most_imaginary_frequency_cm-1": -34, "most_imaginary_at": "Γ", "highest_frequency_cm-1": 366, "optical_frequencies_at_gamma_cm-1": [-34, 32, 32, 42, 42, 50, 56, 56, 66, 66, 66, 70, 71, 71, 75, 76, 76, 103, 104, 106, 106, 165, 223, 223], "highest_longitudinal_frequency_at_gamma_cm-1": 254, "frequencies_at_zone_boundary_cm-1": {"X": [-33, 40, 49, 51, 51, 54, 55, 55, 59, 62, 62, 68, 70, 72, 73, 75, 79, 80, 90, 97, 99, 99, 102, 140, 146, 240, 366], "R": [-22, 41, 51, 52, 52, 53, 53, 54, 55, 61, 62, 62, 63, 73, 74, 76, 79, 79, 95, 97, 100, 101, 119, 131, 144, 240, 365], "Z": [16, 16, 26, 26, 36, 43, 44, 44, 50, 50, 56, 56, 65, 65, 70, 70, 75, 76, 76, 80, 101, 106, 106, 144, 164, 223, 223], "M": [34, 43, 46, 46, 49, 49, 54, 57, 57, 59, 60, 60, 66, 66, 66, 71, 79, 79, 86, 91, 91, 95, 117, 153, 168, 366, 366], "A": [34, 43, 43, 51, 51, 52, 52, 57, 57, 60, 60, 63, 64, 66, 66, 69, 71, 78, 78, 91, 91, 116, 123, 141, 169, 366, 366]}, "dispersion_cm-1": {"(ζ, 0, 0)": {"ζ = 0": [-34, 0, 0, 0, 32, 32, 42, 42, 50, 56, 56, 65, 65, 69, 70, 71, 75, 76, 76, 87, 103, 104, 106, 115, 165, 223, 254], "ζ = 5/24*": [-36, 22, 26, 39, 41, 45, 47, 47, 57, 60, 60, 62, 65, 67, 70, 72, 73, 73, 87, 99, 102, 103, 104, 124, 157, 229, 301], "ζ = 1/4*": [-36, 27, 31, 41, 44, 47, 49, 52, 58, 61, 61, 64, 64, 68, 70, 72, 73, 74, 88, 99, 102, 103, 103, 127, 155, 232, 315], "ζ = 1/2": [-33, 40, 49, 51, 51, 54, 55, 55, 59, 62, 62, 68, 70, 72, 73, 75, 79, 80, 90, 97, 99, 99, 102, 140, 146, 240, 366]}, "(ζ, ζ, 0)": {"ζ = 0": [-34, 0, 0, 0, 32, 32, 42, 42, 50, 56, 56, 65, 65, 69, 70, 71, 75, 76, 76, 87, 103, 104, 106, 115, 165, 223, 254], "ζ = 1/12*": [-35, 13, 15, 25, 36, 37, 43, 48, 50, 56, 60, 61, 66, 67, 70, 72, 72, 78, 82, 92, 103, 103, 107, 118, 162, 234, 265], "ζ = 1/4*": [-16, 35, 37, 43, 49, 50, 53, 54, 54, 58, 62, 64, 67, 69, 74, 76, 78, 81, 86, 95, 97, 99, 105, 143, 151, 299, 319], "ζ = 1/2": [34, 43, 46, 46, 49, 49, 54, 57, 57, 59, 60, 60, 66, 66, 66, 71, 79, 79, 86, 91, 91, 95, 117, 153, 168, 366, 366]}, "(0, 0, ζ)": {"ζ = 0": [0, 0, 0, 32, 32, 42, 42, 42, 50, 56, 56, 65, 65, 70, 71, 71, 71, 75, 76, 76, 104, 106, 106, 137, 167, 223, 223], "ζ = 1/4*": [10, 10, 21, 29, 29, 43, 43, 44, 50, 56, 56, 59, 65, 65, 70, 70, 75, 76, 76, 78, 103, 106, 106, 140, 166, 223, 223], "ζ = 1/2": [16, 16, 26, 26, 36, 43, 44, 44, 50, 50, 56, 56, 65, 65, 70, 70, 75, 76, 76, 80, 101, 106, 106, 144, 164, 223, 223]}}, "density_of_states": {"bin_width_cm-1": 20, "percent_of_modes": [1, 6, 28, 27, 13, 7, 3, 4, 1, 0, 0, 1, 1, 1, 1, 1, 1, 2, 1], "percent_imaginary": 2.1}, "mean_frequency_cm-1": null, "zero_point_energy_meV_per_atom": null, "vibrational_entropy_J_per_K_mol_atoms": null, "isochoric_heat_capacity_J_per_K_mol_atoms": null}, "structure": {"cell": {"a": 5.224, "c": 12.808}, "sites": [["Ba", "1a", 0, 0, 0], ["Ba", "2e", 0, 0.5, 0.5], ["Ba", "2h", 0.5, 0.5, 0.2615], ["Bi", "2g", 0, 0, 0.2948], ["O", "1d", 0.5, 0.5, 0.5], ["Te", "1c", 0.5, 0.5, 0]], "relaxed_in": "r²SCAN+rVV10", "starting_structure": "a calculated one from the Alexandria database"}, "ground_state": {"method": "r²SCAN+rVV10", "program": "our DFT code", "energy_above_hull_meV_per_atom": 32, "magnetic_order": "none"}, "notes_on_the_results": {"notes": ["There are imaginary modes at 3 of the 6 wavevectors that were calculated. The lowest calculated mode is 34i cm⁻¹ at Γ. It has 52% of its kinetic energy on O and 47% on Ba, and moves the atoms mostly along c. O moves furthest. So the crystal would distort at 0 K, unless zero-point motion prevents it. Heat can make such a structure stable, which harmonic phonons can't show.", "The sums over the modes don't count as values, since they need every mode to be real. With every imaginary mode, which is 2.1% of all, taken as a real one of the same size, the sums over the zone give a mean frequency of 89 cm⁻¹, a zero-point energy of 16.6 meV per atom, and at 298 K an entropy of 51.1 and a heat capacity of 24.4 J/(K·mol of atoms). The lowest gap in the spectrum runs from 169 to 223 cm⁻¹."]}, "run_times": {"this_property": ["Our DFT code, r²SCAN+rVV10 single point (9 atoms, 144 k-points): 22 s on 4 vCPUs (AMD EPYC).", "Our DFT code, r²SCAN+rVV10 single point, 33 runs: from 10 s (9 atoms, 144 k-points) to 46 s (18 atoms, 72 k-points) on 16 vCPUs (AMD EPYC), summing to 15 min.", "Our DFT code, r²SCAN DFPT permittivity and Born charges with their ground state (9 atoms, 100 k-points, 1,350-point k-mesh for the density and further k-points of its own for the field's response): 4.2 min on 16 vCPUs (AMD EPYC).", "phonopy, phonon spectrum and thermal properties from given force constants (9 atoms): 2 s on 4 vCPUs (AMD EPYC).", "phonopy, phonon density of states from given force constants (9 atoms): 2 s on 4 vCPUs (AMD EPYC).", "phonopy, phonon dispersion from given force constants (9 atoms): 2 s on 4 vCPUs (AMD EPYC).", "Together these used 5.2 vCPU-hours."]}}